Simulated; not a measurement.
{"step": "SiH3Cl* → SiH3* + Cl*", "covered_by": "N(CH3)2*, 5 in the cell, or 4.0 a nm²", "face": "tetragonal MoSi₂(112)", "about": "Part of a network of reactions for the thermal atomic layer deposition of MoSi2 on itself. The slab was cut from the crystal at rev-vdW-DF2's lattice (a = 3.215, c = 7.867 Å), and is 8.3 Å thick, with its lowest 57% of atoms held and Si outermost. In rev-vdW-DF2 it had the lowest surface energy of 19 endings of 9 low-index faces that aren't polar, each in its smallest cell, at chemical potentials midway between those of the film's equilibria with its two neighbouring solids. In rev-vdW-DF2's tests of this slab with Cl, CO and an adatom, a finer k-mesh than the energies' moved an energy of adsorption by up to 0.02 eV (1.8%), a wider cell (where the site was the same) by 0.03 eV (2.3%), and more held layers by 0.09 eV (7.4%), where the percentages are of those energies' mean size. Its outer atoms shift off their symmetric places, in patterns that lie within 0.02 eV a cell of one another. The film is taken to be this form of the crystal, though it may grow in another, or be amorphous.", "method": "Plane-wave PAW DFT in our DFT code. rev-vdW-DF2 made the structures and vibrations, from starts that learned potentials proposed, and r²SCAN+rVV10, optB88-vdW and RPBE are single points on those structures. optB88-vdW is close kin to rev-vdW-DF2, so their agreement shows little. RPBE has no dispersion, so it binds large fragments too weakly, to the slab and to each other. A star marks what is adsorbed. Energies are electronic, with no zero-point energy unless they say so. PET-MAD ran with D3 dispersion. The slab is Mo24Si60, with its lowest 48 atoms held, in a cell of 1.24 nm² by 27.5 Å, with a dipole correction. Its k-mesh is 2×2 shifted for structures and 3×3 for energies, which are extrapolated from a Gaussian smearing of 0.2 eV. Each energy had a search for lower electronic states. rev-vdW-DF2's also tested for a magnet, and the other methods have spin only where it found one. In a bond or a structure the slab's atoms are marked (s) and the layer's (l), and z is from the slab's highest atom under the layer alone. Atoms count as bonded within 1.22 times the sum of their covalent radii plus 0.1 Å, and hollows of different stacking aren't told apart. Wavenumbers are with the slab held still, so by the reduced mass the stretch of a bond to one of its atoms is too low, by up to about half where that atom is much the lighter. The layer is held still too, so the stretch of a heavy atom's bond to one of its light atoms can be several times too low. The layer's copies are spectators, and whatever the equation names is added to them. Every structure has that same count, which stay whole on the slab but are arranged anew, and its energy is taken against the layer alone, as its own search arranged it, which needn't be the lowest way. What is added can squeeze the spectators into the rest of a small cell, which can cost more than on a wide face at this coverage. Only a metal atom that is added, bare or in a complex, may bond to spectators, and not if one of its ligands is their like. Any other bond to one counts as another species, and so as another step. Whether such a layer would form, or last at a process's temperature, isn't tested here. Each reactant and product is at its lowest found, in a cell of its own with the whole layer. But SiH3Cl* was sought by landing the free molecule, so a lower form may lie behind a barrier. A path may pass through such a form, and the values still count from the given one.", "the_layer_alone_in_rev-vdW-DF2": {"copies_by_their_bonds": {"N to 1 Si": 5}}, "search": "The learned potential PET-MAD began 18 scans and 40 guesses with the bonds half made, tried tops in 112 further arrangements of the spectators, and refined the lowest. DFT tried 3 of its lowest paths, and a lower one may exist. Moves between sites, of the spectators too, are taken to be faster than the step.", "known_errors": ["Against 15 barriers of small molecules on Ru, Rh, Ir and NiAl, derived from measurements (three are those of functionals that match molecular beams, one of them RPBE), the mean absolute error was 0.41 eV (46% of the mean size) in rev-vdW-DF2, 0.50 (55%) in r²SCAN+rVV10, 0.35 (39%) in optB88-vdW and 0.16 (18%) in RPBE. On average rev-vdW-DF2 put the 7 from the gas 0.56 eV (77%) too low, the 5 splittings on the surface 0.29 eV (31%) too low and the 3 recombinations 0.28 eV (22%) too high. In rev-vdW-DF2, 29 differences between them of over 0.2 eV (0.87 on average) were 58% off, and 86% had the right sign. So rev-vdW-DF2 missed our pass mark (0.2 eV and 25%, with differences under 50% off and 85% right in sign). RPBE met it. Trends between faces are barely tested. No measured case had a halogen, a precursor or a large ligand, or was on Mo or a silicide.", "That check is of clean faces. Among spectators only two values were checked, water's binding among O on Ru and CO's barrier to burning among O on Rh (with 0.44 of a layer, against the measured 0.5), and the mean absolute error was 0.18 eV (20% of the mean size) in rev-vdW-DF2, 0.33 (37%) in r²SCAN+rVV10, 0.18 (21%) in optB88-vdW and 0.27 (30%) in RPBE. These are too few for a pass.", "A lower arrangement may exist. A fragment that is no step's reactant has seldom had such a start.", "Of 161 random states and tops on covered faces, a search twice as long from another seed found one lower by over 0.1 eV for 29 (18%), by 1.12 eV at most, and only a higher one for 25. It found one for 1 of the 2 that had none.", "In 14 random cases with no spin in the narrower cells, VASP's r²SCAN+rVV10 gave the saddles' heights over their two ends within 0.008 eV of this program's on average (1.0% of their mean size), and 0.04 eV at worst."], "outcome": "The top is a saddle that was converged on DFT's forces, with a negative curvature along its mode. DFT relaxations from its two sides gave the structures before and after it. Those could stop at 0.05 eV/Å, so either may be a shelf and no true minimum.", "top_above_the_reactants_eV": {"covered": {"rev-vdW-DF2": 1.47, "r²SCAN+rVV10": 1.55, "optB88-vdW": 1.45, "RPBE": 1.93, "range": "0.48 eV, 30% of their mean size (0.10 eV without RPBE)"}, "clean": {"rev-vdW-DF2": 0.34, "r²SCAN+rVV10": 0.41, "optB88-vdW": 0.41, "RPBE": 0.52}}, "top_above_the_free_molecule_eV": {"covered": {"rev-vdW-DF2": 1.16, "r²SCAN+rVV10": 1.21, "optB88-vdW": 1.03, "RPBE": 2.14, "range": "1.11 eV, 80% of their mean size (0.18 eV without RPBE)", "signs": "agree"}, "clean": {"rev-vdW-DF2": 0.0, "r²SCAN+rVV10": 0.06, "optB88-vdW": 0.01, "RPBE": 0.66}}, "top_above_the_products_eV": {"covered": {"rev-vdW-DF2": 2.03, "r²SCAN+rVV10": 2.17, "optB88-vdW": 2.02, "RPBE": 1.73, "range": "0.44 eV, 22% of their mean size (0.15 eV without RPBE)"}, "clean": {"rev-vdW-DF2": 1.53, "r²SCAN+rVV10": 1.73, "optB88-vdW": 1.6, "RPBE": 1.74}}, "reaction_energy_eV": {"covered": {"rev-vdW-DF2": -0.56, "r²SCAN+rVV10": -0.62, "optB88-vdW": -0.58, "RPBE": 0.21, "range": "0.83 eV, 169% of their mean size (0.06 eV without RPBE)", "signs": "differ, but only by RPBE's"}, "clean": {"rev-vdW-DF2": -1.19, "r²SCAN+rVV10": -1.32, "optB88-vdW": -1.19, "RPBE": -1.22}}, "rates": {"about": "By transition-state theory, at kT/h over the highest in free energy of the top and the two sides, with no tunnelling, diffusion or count of equivalent paths. Where two fragments meet, a constant is per site, and is to be multiplied by both coverages. The adsorbate's atoms vibrate harmonically on a rigid slab, with imaginary modes and those under 50 cm⁻¹ raised to that, which understates the entropy of what is loosely bound. They leave out the layer's own vibrations and the entropy of its arrangements.", "°C": [200, 300, 400], "forward": {"rev-vdW-DF2_zero_point_change_to_the_top_eV": -0.04, "rev-vdW-DF2_prefactor_over_the_top_at_300_°C_per_s": "8.4e+11", "log10_rate_constant_per_s": {"rev-vdW-DF2": [-3.3, -0.6, 1.3], "r²SCAN+rVV10": [-4.2, -1.3, 0.7], "optB88-vdW": [-3.1, -0.5, 1.4], "RPBE": [-8.3, -4.7, -2.2], "range": [5.2, 4.2, 3.6], "range_without_RPBE": [1.1, 0.8, 0.7]}}, "backward": {"rev-vdW-DF2_zero_point_change_to_the_top_eV": -0.02, "rev-vdW-DF2_prefactor_over_the_top_at_300_°C_per_s": "2.0e+13", "log10_rate_constant_per_s": {"rev-vdW-DF2": [-8.1, -4.3, -1.7], "r²SCAN+rVV10": [-9.6, -5.6, -2.7], "optB88-vdW": [-8.0, -4.3, -1.6], "RPBE": [-4.9, -1.7, 0.6], "range": [4.7, 3.9, 3.3], "range_without_RPBE": [1.6, 1.3, 1.1]}}, "from_the_gas": {"about": "Of an ideal gas that is trapped at every collision, and then either leaves or takes this step, on 15 sites a nm². It assumes a free way to where the path begins, which may be a ready hole in the layer, so the real chance may be orders of magnitude lower.", "collisions_per_site_and_s_at_10_Pa": [9900.0, 9000.0, 8300.0], "log10_chance_per_collision_if_the_way_in_is_free": {"rev-vdW-DF2": [-15.8, -13.5, -11.9], "r²SCAN+rVV10": [-16.4, -14.0, -12.3], "optB88-vdW": [-14.5, -12.4, -10.9], "RPBE": [-26.3, -22.2, -19.2], "range": [11.8, 9.8, 8.3], "range_without_RPBE": [1.9, 1.6, 1.4]}}}, "in_rev-vdW-DF2": {"apart": {"SiH3Cl*": "it lies clear of the slab", "Cl*": "Cl to 1 Si", "SiH3*": "Si to 1 Si"}, "along_the_path": {"before": {"eV_against_the_top_on_the_structures_mesh": -1.29, "parting_Si1–Cl5_Å": 2.08, "bonded": "it lies clear of the slab"}, "top": {"eV_against_the_top_on_the_structures_mesh": 0.0, "parting_Si1–Cl5_Å": 3.42, "bonded": "Si to 1 Si"}, "after": {"eV_against_the_top_on_the_structures_mesh": -0.03, "parting_Si1–Cl5_Å": 3.64, "bonded": "Si to 1 Si"}}, "at_the_top": {"bonds_to_the_slab_Å": {"Si1–Si(s)": [2.38]}, "own_bonds_Å": {"Si1–H2": 1.48, "Si1–H3": 1.48, "Si1–H4": 1.49}, "bader_charge_e": -0.44, "bader_charges_e": {"Si1": 2.09, "H2": -0.62, "H3": -0.62, "H4": -0.65, "Cl5": -0.64}, "work_function_eV": {"the_layer_alone": 3.76, "with_it": 5.53}, "wavenumbers_cm-1": "53i 27 70 91 143 251 282 456 484 751 845 928 2159 2196 2231", "to_the_nearest_spectators_Å": ["H4–H(l) 2.12", "Cl5–H(l) 2.37", "Cl5–H(l) 2.57"], "structure_Å": "Si1 0.00 0.00 2.29; H2 1.22 0.13 3.13; H3 -0.92 1.16 2.36; H4 -0.69 -1.27 2.65; Cl5 -0.02 2.46 4.67; Si(s) 0.45 -0.08 -0.04; H(l) -2.73 -1.60 3.15; H(l) -1.20 3.72 3.05; H(l) 1.99 2.82 3.10"}}, "notes": ["The two faces' tops are bound in unlike ways, so their difference includes a change of path.", "In RPBE the reactant lies above the free molecule at this structure, so barriers and rates from that state mean little there."], "doubts": ["Some of these results are doubtful; see the notes after them."], "notes_on_the_results": {"doubts": ["In rev-vdW-DF2 1 of 4 starts of SiH3* didn't stay as they were. The lowest of those became SiH2* + H*, 1.00 eV below the given state, which may be short-lived.", "In rev-vdW-DF2 the minimum just after the top is shallow, and lies about 1.99 eV above the products' own states. The way on from there wasn't followed, so the barrier may be too low.", "Past the top one product has yet to bond to the surface. DFT didn't follow the rest of the way, so the barrier may be too low."]}, "run_times": ["a search for a fragment's layers with the learned potential PET-MAD (165 atoms): 3,953 s on 16 vCPUs (AMD EPYC).", "anneals by molecular dynamics, and relaxations with a learned potential, and not DFT (129 atoms): 100 s on one shared H100.", "relaxations with a learned potential, and not DFT (129 atoms): 2 s on one shared H100.", "rev-vdW-DF2 relaxation of a slab in our DFT code, 5 runs (129 atoms): 160 to 220 s each on 16 vCPUs (AMD EPYC).", "rev-vdW-DF2 single point on a slab in our DFT code, with a search for lower electronic states, 4 runs (129 to 134 atoms): 46 to 996 s each on 16 vCPUs (AMD EPYC, Intel Xeon).", "a search for a fragment's poses with the learned potential PET-MAD (89 atoms): 198 s on 16 vCPUs (AMD EPYC).", "a search for a step's saddles with the learned potential PET-MAD, 2 runs (89 to 134 atoms): 928 to 3,848 s each on 16 vCPUs (AMD EPYC, Intel Xeon).", "a search for a fragment's poses among spectators with the learned potential PET-MAD (134 atoms): 1,091 s on 16 vCPUs (AMD EPYC).", "rev-vdW-DF2 search for a saddle and its ends in our DFT code, with the learned potential PET-MAD choosing the steps (134 atoms): 1,103 s on 16 vCPUs (AMD EPYC).", "r²SCAN+rVV10 single point on a slab in our DFT code, with a search for lower electronic states, 2 runs (129 to 134 atoms): 131 to 141 s each on 16 vCPUs (AMD EPYC).", "optB88-vdW single point on a slab in our DFT code, with a search for lower electronic states, 2 runs (129 to 134 atoms): 42 to 152 s each on 16 vCPUs (AMD EPYC, Intel Xeon).", "RPBE single point on a slab in our DFT code, with a search for lower electronic states, 2 runs (129 to 134 atoms): 55 to 101 s each on 16 vCPUs (AMD EPYC, Intel Xeon).", "rev-vdW-DF2 force constants of an adsorbate by finite differences in our DFT code (134 atoms): 909 s on 16 vCPUs (Intel Xeon)."]}